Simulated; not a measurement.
{"fragment": "Al(EtCp)Cl", "formula": "AlC7H9Cl", "abbreviations": {"EtCp": "ethylcyclopentadienyl, C7H9"}, "face": "RuAl(100)", "about": "Part of a network of reactions for the thermal atomic layer deposition of RuAl on itself. The slab was cut from the crystal at rev-vdW-DF2's lattice (a = 2.993 Å), and is 8.8 Å thick, with its lowest 57% of atoms held and Al outermost. In rev-vdW-DF2 it had the lowest surface energy of 8 endings of 5 low-index faces that aren't polar, each in its smallest cell, at chemical potentials midway between those of the film's equilibria with its two neighbouring solids. In rev-vdW-DF2's tests of this slab with Cl, CO and an adatom, a finer k-mesh than the energies' moved an energy of adsorption by up to 0.02 eV (0.9%), a wider cell (where the site was the same) by 0.02 eV (0.9%), and more held layers by 0.02 eV (1.2%), where the percentages are of those energies' mean size.", "method": "Plane-wave PAW DFT. rev-vdW-DF2 made the structures and vibrations, from starts that learned potentials proposed, and r²SCAN+rVV10, optB88-vdW and RPBE are single points on those structures. optB88-vdW is close kin to rev-vdW-DF2, so their agreement shows little, and RPBE has no dispersion, so it binds large fragments too weakly. A star marks what is adsorbed. Each fragment is alone in its cell on a clean face, where a film that grows is crowded and rough. Energies are electronic, with no zero-point energy unless they say so. The slab is Al48Ru36, with its lowest 48 atoms held, in a cell of 1.07 nm² by 27.5 Å, with a dipole correction. Its k-mesh is 2×2 shifted for structures and 3×3 for energies, which are extrapolated from a Gaussian smearing of 0.2 eV. Each energy had a search for lower electronic states. rev-vdW-DF2's also tested for a magnet, and the other methods have spin only where it found one. Free molecules and solids were relaxed in rev-vdW-DF2 too, in cells and meshes of their own, and each method has one cutoff for them and the slab. Atoms count as bonded within 1.22 times the sum of their covalent radii plus 0.1 Å, and hollows of different stacking aren't told apart. Wavenumbers are with the slab held still, so by the reduced mass the stretch of a bond to one of its atoms is too low, by up to about half where that atom is much the lighter.", "search": "The learned potential PET-MAD relaxed 112 starts, which were made by docking it at random sites. It then tried 96 changes to the lowest. Another learned potential relaxed 144 more starts. DFT relaxed 5 of the proposed structures.", "known_errors": ["Against 9 binding energies of H, O and small molecules on Ru, Rh and Ir, derived from measurements, the mean absolute error was 0.33 eV (29% of the mean size) in rev-vdW-DF2, 0.49 (43%) in r²SCAN+rVV10, 0.33 (29%) in optB88-vdW and 0.29 (25%) in RPBE. In rev-vdW-DF2, all of them were too strong. RPBE's error is mostly that of NH₃ and two alkanes, which it binds too weakly or not at all. In rev-vdW-DF2, 7 differences between them of over 0.2 eV (0.61 on average) were 25% off, and 100% had the right sign. So rev-vdW-DF2 missed our pass mark (0.2 eV and 25%, with differences under 50% off and 85% right in sign). Trends between faces are barely tested. No measured case had a halogen, a precursor or a large ligand, or was on Mo or a compound.", "In all 26 whole reactions that were checked against tabulated enthalpies (of metal halides, carbonyls and RuO₄), all four methods put the way from the gaseous precursor to the film too far uphill, by a mean 1.6 to 1.9 eV a molecule (47% to 57% of the mean size). Their spread doesn't show this error, and how it's shared among the steps is unknown.", "A random 75 early fragments were searched again, about three times as hard and from another seed. In rev-vdW-DF2 that found a state over 0.1 eV lower (3% of a mean formation energy) in 6 of them, by at most 0.8 eV. The larger ones among them had had about 50 to 65 starts on PET-MAD, where later ones have 112."], "first_starts_that_became_something_else_on_PET-MAD": {"Al(EtCp)* + Cl*": 6, "Al(cyclo[C(CH2CH3)CCHCHCH])Cl* + H*": 1}, "formation_energy_eV": {"reaction": "Al(solid) + 7 CH4(g) + HCl(g) → Al(EtCp)Cl* + 10 H2(g)", "rev-vdW-DF2": 4.56, "r²SCAN+rVV10": 5.42, "optB88-vdW": 4.27, "RPBE": 6.75, "range": "2.48 eV, 47% of their mean size (1.15 eV without RPBE)", "signs": "agree"}, "in_rev-vdW-DF2": {"bonded": "Al to 4 Al and 1 Ru; Cl to 1 Al", "bonds_to_the_slab_Å": {"Al1–Ru(s)": [2.39], "Al1–Al(s)": [2.78, 2.9, 2.91, 2.96], "Cl18–Al(s)": [2.46]}, "own_bonds_Å": {"C2–C6": 1.53, "C6–C9": 1.5, "Al1–C10": 2.18, "C9–C10": 1.42, "Al1–C12": 2.18, "C10–C12": 1.46, "C12–C14": 1.41, "C9–C16": 1.42, "C14–C16": 1.42, "Al1–Cl18": 2.34}, "bader_charge_e": 0.12, "bader_charges_e": {"Al1": 1.83, "C2": 0.03, "C6": 0.05, "C9": -0.05, "C10": -0.36, "C12": -0.34, "C14": -0.07, "C16": -0.18, "Cl18": -0.89}, "work_function_eV": {"clean": 3.36, "with_it": 3.25}, "d_band_centre_of_the_bonded_atoms_when_clean_eV": -1.24, "largest_move_of_a_slab_atom_Å": 0.7, "wavenumbers_cm-1": "33 56 68 72 83 107 123 155 167 174 201 216 238 301 312 414 454 569 593 632 733 745 762 792 833 851 901 972 991 1030 1048 1054 1060 1177 1217 1239 1299 1345 1352 1363 1399 1414 1431 1439 1470 2818 2903 2947 2979 3015 3108 3112 3120 3131", "poses_and_their_eV_above_it_on_the_structures_mesh": [["Al to 4 Al and 1 Ru; Cl to 1 Al", 0.0], ["Al to 4 Al and 1 Ru; Cl to 1 Al", 0.09], ["Al to 4 Al and 1 Ru; C to 1 Al (×2); Cl to 1 Al", 0.57]], "structure_Å": "Al1 0.00 0.00 1.82; C2 3.34 -3.53 3.53; H3 2.95 -3.98 4.45; H4 3.00 -4.16 2.69; H5 4.44 -3.60 3.55; C6 2.89 -2.08 3.37; H7 3.31 -1.46 4.18; H8 3.32 -1.67 2.43; C9 1.40 -1.90 3.34; C10 0.70 -0.74 3.74; H11 1.14 0.11 4.27; C12 -0.73 -1.00 3.62; H13 -1.52 -0.37 4.01; C14 -0.86 -2.31 3.12; H15 -1.80 -2.81 2.88; C16 0.44 -2.85 2.92; H17 0.65 -3.87 2.60; Cl18 -0.41 2.16 2.62; Ru(s) 0.03 -0.12 -0.57; Al(s) -0.42 2.19 0.17; Al(s) 2.30 0.34 0.08; Al(s) -2.24 -0.58 0.08; Al(s) 0.48 -2.40 0.15"}, "run_times": ["a search for a fragment's poses with the learned potential PET-MAD (102 atoms): 893 s on 16 vCPUs (AMD EPYC).", "relaxations with a learned potential, and not DFT (102 atoms): 33 s on one shared H100.", "rev-vdW-DF2 relaxation of a slab, 6 runs (84 to 102 atoms): 28 to 531 s each on 16 vCPUs (AMD EPYC).", "rev-vdW-DF2 single point on a slab, with a search for lower electronic states, 3 runs (84 to 102 atoms): 16 to 394 s each on 16 vCPUs (AMD EPYC).", "r²SCAN+rVV10 single point on a slab, with a search for lower electronic states, 2 runs (84 to 102 atoms): 105 to 235 s each on 16 vCPUs (AMD EPYC).", "optB88-vdW single point on a slab, with a search for lower electronic states, 2 runs (84 to 102 atoms): 30 to 71 s each on 16 vCPUs (AMD EPYC).", "RPBE single point on a slab, with a search for lower electronic states, 2 runs (84 to 102 atoms): 25 to 62 s each on 16 vCPUs (AMD EPYC).", "rev-vdW-DF2 force constants of an adsorbate by finite differences in the DFT code, 3 runs (102 atoms): 707 to 795 s each on 16 vCPUs (AMD EPYC)."]}